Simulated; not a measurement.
{"formula": "CdZn2S3", "space_group": "Cc", "property": "point defect", "of": {"defect": "Zn on Cd's site"}, "method": {"name": "HSE06 supercell at one k-point, with the atoms held where r²SCAN left them after a search in PBEsol, and corrected for its size", "program": "VASP 6.6.1, with our DFT code for the band gap and the permittivities, and pydefect 0.10.1 for the correction", "known_error": "This sort of defect wasn't checked systematically, but donors' levels deeper than 0.1 eV were 0.3 eV from measured ones on average, and anion vacancies' 0.5 eV."}, "notes": ["Charges from +2 to −2 were calculated, in a supercell of 48 atoms whose images lie 10.3 Å apart. There, at one mean-value k-point, away from Γ, VASP relaxed 17 defect structures with PBEsol, and then, with r²SCAN, the best at each charge that the defect held. A relaxation stops, often at its first step in the second functional, once it is predicted to gain under 4 meV more in the first or 8 meV in the second, and that gain is counted. One that runs out of steps may have up to 50 meV left. The size correction (after Kumagai and Oba) uses a static permittivity of 8.8 to 8.9 by axis.", "VASP then ran HSE06 on one of the defect's structures and on the perfect cell, with the atoms held. Those are the states that were stable in r²SCAN or might become so, and the hybrid hasn't tested any other charge. The valence-band top is the perfect cell's highest level, moved by r²SCAN's step from its k-point to the true top, and the gap of 2.8 eV is HSE06's by our DFT code.", "An electron that might trap itself beside it wasn't sought. Only the nearest neighbours are listed, so longer bonds may be left out.", "The remaining notes are on the crystal's structure and ground state.", "The gap in r²SCAN is typically 20 to 30% too narrow, by our tests."], "caution": "Some of these results are doubtful; see the notes after them.", "values": {"host_band_gap_eV": 2.82, "stable_charges": [0], "transition_levels": []}, "structure": {"cell": {"a": 6.787, "b": 11.804, "c": 6.76, "beta": 109.08}, "sites": [["Cd", "4a", 0, 0.0869, 0], ["Zn", "4a", 0.0004, 0.417, 0.0028], ["Zn", "4a", 0.0017, 0.2547, 0.5038], ["S", "4a", 0.1053, 0.4185, 0.3696], ["S", "4a", 0.1357, 0.2625, 0.8717], ["S", "4a", 0.1386, 0.0947, 0.3946]], "relaxed_in": "r²SCAN", "starting_structure": "a calculated one from the Alexandria database"}, "ground_state": {"method": "r²SCAN", "program": "our DFT code", "energy_above_hull_meV_per_atom": 10, "magnetic_order": "none"}, "notes_on_the_results": {"notes": ["The defect is neutral at every Fermi level, with no level found in the gap. No positive state was found to be stable in the gap. No negative state was found to be stable in the gap.", "Counting from the valence-band top, the study from r²SCAN's energies, in the same gap, has no level in the gap.", "At a charge of 0, it has 4 S at 2.37 Å, where Cd had 4 S at 2.53 Å.", "HSE06 often makes so wide a gap too narrow, by a few tenths of an eV or, in the widest, by over 2 eV, so levels may lie further from one edge or both than is given, and one just inside the true gap may be missed."]}, "run_times": {"this_property": ["Our DFT code, r²SCAN single point (12 atoms, 36 k-points): 7 s on 4 vCPUs (AMD EPYC 9R45).", "Our DFT code, HSE06 single point (12 atoms, 36 k-points): 59 s on 16 vCPUs (AMD EPYC).", "Our DFT code, r²SCAN single point with band energies (12 atoms, 80 k-points, bands at 4 k-points): 21 s on 4 vCPUs (AMD EPYC).", "Our DFT code, r²SCAN DFPT Γ-point phonons, permittivity and Born charges with their ground state (12 atoms, 4×4×4 k-mesh, further k-points of its own for the field's response): 87 s on 16 vCPUs (AMD EPYC).", "pydefect, finite-size charge corrections, 14 runs: 2 to 3 s each on 4 vCPUs, summing to 31 s.", "Its runs, timed or not, include those on the perfect crystal, and the semilocal search for the defect's structures."]}}